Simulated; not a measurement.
{"film": "amorphous Al₃O₃N", "gas": "H₂O", "method": "Plane-wave PAW DFT in VASP 6.6.1, at Γ, in fixed periodic cells with one neutral molecule or atom of the gas. The learned potential PET-MAD-S 1.6, with D3, proposed the sites and paths, and chose the optimiser's steps. Any structure here was then relaxed on r²SCAN+rVV10's own forces, with a cutoff of 400 eV and VASP's standard PAW datasets for most non-metals. Those settings also gave the vibrations, and leave multiple bonds such as N₂'s about 1% too long. Energies are single points at those structures, with more accurate datasets and a cutoff of 600 eV, in r²SCAN+rVV10, rev-vdW-DF2, PBE0-D3(BJ) and r²SCAN. The last lacks long-range dispersion, and any of them may prefer another site or path than the first's. Spin is assumed to be absent. Energies have no zero-point or thermal term, unless they say so.", "cells": "The film is modelled by 6 periodic cells, with no surface, which were chosen from 12 for a low energy and a wide gap. First the learned potential PET-MAD-S 1.6 quenched them from the melt at a median of about 60 K/ps, with springs to keep hot anions from pairing. r²SCAN, in an earlier build of our DFT code, then aged each by keeping whichever of over 100 local disturbances lowered it, and r²SCAN+rVV10 relaxed it to zero stress. This case tried 5 of them, with their atoms relaxed again in VASP.", "check_against_measurements": "This case has no verdict of its own. r²SCAN+rVV10's medians, with zero-point energy, were compared with measurements by marks that were set beforehand. Plain, melt-quenched amorphous SiO₂ passes, against silica glass. For He, Ne, H₂, O₂, Ar and N₂ the barriers to diffusion are off by 0.11 eV (14%) on average, and the permeabilities, at 200 to 1,000 °C, by a factor of 5. With Kr too, the permeabilities' activation energies are off by 0.16 eV (19%). Ar's barriers are too high, and O₂'s and N₂'s too low. SiO₂ of ordinary density that was built by bond switching is too open: its permeabilities are about 30 times too high, and their activation energies just miss their mark of 25%. A looser set of four barriers to diffusion, whose real films may differ from these cells, is off by 44%, and misses its mark of 35%. He's in amorphous ZrSiO₄ is within 1%, and water's is too low by under 10% in SiO₂ and by about a quarter in porous SiCOH, but H₂'s in hydrogenated carbon is six times too high. Against membranes that probably have pores or defects, with no mark, the activation energies of He and H₂ in SiC:H are six to eight times too high, and in the most methylated SiCOH, He's is about 20% too high and CO₂'s a third of the measured one. So a deposited film may pass a gas far more easily than these cells do.", "known_errors": "These are of the barrier to permeation in r²SCAN+rVV10, with percentages of the values' mean size. A case's cells scatter by 0.42 eV (37%) on average, as a standard deviation, so a median of five is itself rough. In cells of 22 films, nearly all of light elements, eight k-points or single points in a second code (our DFT code) each moved it by under 0.01 eV (under 1%) on average. Relaxing at the final settings moved it by 0.02 eV (1%), mostly through one cell that fell by a fifth. In the learned potential, eight copies of the cell with one molecule lowered it by 0.04 eV (3%) on average, and by up to 0.12 eV, in the 20 that converged. A harder search from another seed gave the same value, to 0.03 eV, in 24 of 28 cells, a lower one in two, a higher one in one, and no path in one. ", "film_alone": {"atoms_in_a_cell": {"Al": 48, "N": 16, "O": 48}, "density_g_per_cm3": 3.17, "median_gap_at_Γ_eV": {"r²SCAN+rVV10": 3.64, "rev-vdW-DF2": 3.13, "PBE0-D3(BJ)": 5.35, "r²SCAN": 3.71}}, "definitions": "A cell's path is the lowest that was found on which the gas can go on without end, in any one direction, through the periodic film. A window is a narrow place between two voids, and a top is a maximum of the energy along a path. The barrier to permeation is the highest top's energy minus the free gas's, and is negative where the whole path lies below that. The barrier to diffusion is that top's energy minus the cell's lowest site's, for a gas that has come to equilibrium among the sites. The gas has to stay whole, with no new covalent bond, though it may bind to a metal's ion, and H₂O, NH₃, HF and H₂ to any cation. Nothing here includes pinholes, cracks, grain boundaries, pores wider than a cell or transport after a reaction, any of which can carry far more in a real film.", "cells_with_a_value": 0, "doubts": ["Some of these results are doubtful; see the notes after them."], "notes_on_the_results": {"doubts": ["The gas broke up or bonded to the film in 365 of the learned potential's 770 relaxations to a site, and in r²SCAN+rVV10's runs at 3 of 17 sites and tops. Those runs are left out. Many starts force it into tight places, so that share isn't a likelihood. Such a reaction could hold it more tightly, or carry it through in another form. A path also has to go round any hop in which it reacts, which can make the barrier far higher.", "There is no value in cells 1, 2, 3 and 4. The learned potential found no endless path on which the gas that it was shown stays whole, so DFT had none to try.", "There is no value in cell 5. r²SCAN+rVV10 was run at 3 of the proposed tops, which left no path whose highest top it had converged. The gas reacted at 3."]}, "run_times": ["r²SCAN+rVV10 relaxation and vibrations of the free gas, in VASP (3 atoms): 507 s on 16 vCPUs (Intel Xeon).", "single points in r²SCAN+rVV10, then rev-vdW-DF2, then r²SCAN, then PBE0-D3(BJ), in VASP, 11 runs (3 to 115 atoms): 158 to 1,632 s each on 16 vCPUs (AMD EPYC, Intel Xeon).", "r²SCAN+rVV10 relaxation of the film alone, in VASP, 8 runs (112 atoms): 139 to 713 s each on 16 vCPUs (AMD EPYC).", "the search for sites and paths with the learned potential PET-MAD-S 1.6, 5 runs (115 atoms): 1,714 to 3,473 s each on 16 vCPUs (AMD EPYC, Intel Xeon).", "r²SCAN+rVV10 relaxation of the gas at a site, in VASP, 14 runs (115 atoms): 124 to 352 s each on 16 vCPUs (AMD EPYC, Intel Xeon).", "single points in r²SCAN+rVV10, in VASP, 5 runs (112 atoms): 193 to 246 s each on 16 vCPUs (AMD EPYC, Intel Xeon).", "r²SCAN+rVV10 vibrations of the gas in the held film, in VASP, 5 runs (115 atoms): 652 to 914 s each on 16 vCPUs (AMD EPYC, Intel Xeon).", "r²SCAN+rVV10 search for the saddle at a top, in VASP, 3 runs (115 atoms): 311 to 2,185 s each on 16 vCPUs (AMD EPYC, Intel Xeon)."]}